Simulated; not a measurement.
{"formula": "CaTa2O(P4O13)(P2O7)", "space_group": "C2/m", "property": "point defect", "of": {"defect": "interstitial Ta"}, "method": {"name": "HSE06 supercell at one k-point, with the atoms held where r²SCAN left them after a search in PBEsol, and corrected for its size", "program": "VASP 6.6.1, with our DFT code for the band gap and the permittivities, and pydefect 0.10.1 for the correction"}, "notes": ["Charges from +5 to +1 were calculated, in a supercell of 120 atoms whose images lie 10.6 Å apart. There, at one mean-value k-point, away from Γ, VASP relaxed 15 defect structures with PBEsol, and then, with r²SCAN, the best at each charge that the defect held. A relaxation stops, often at its first step in the second functional, once it is predicted to gain under 4 meV more in the first or 8 meV in the second, and that gain is counted. One that runs out of steps may have up to 50 meV left. The size correction (after Kumagai and Oba) uses a static permittivity of 6.7 to 7.9 by axis.", "Each charge's spin was chosen at a k-point that splits degenerate levels, and in PBEsol unless another came close there, so a higher one may be the true one. Only its likeliest places were calculated, so a lower one may have been missed. Only the nearest neighbours are listed, so longer bonds may be left out.", "The remaining notes are on the crystal's structure and ground state.", "In a wide-gap oxide of Ti, V, Nb, Ta, Mo or W, the gap in r²SCAN is typically 0 to 15% below the measured edge of absorption, by our tests."], "caution": "Some of these results are doubtful; see the notes after them.", "values": {"host_band_gap_eV": 4.82, "stable_charges": [5, 4, 3, 2, 1, 0], "further_charges_may_be_stable": true, "transition_levels": [{"charges": "+5/+4", "above_valence_band_eV": 1.02, "below_conduction_band_eV": 3.8}, {"charges": "+4/+3", "above_valence_band_eV": 2.17, "below_conduction_band_eV": 2.65}, {"charges": "+3/+2", "above_valence_band_eV": 3.3, "below_conduction_band_eV": 1.52}, {"charges": "+2/+1", "above_valence_band_eV": 4.38, "below_conduction_band_eV": 0.44}, {"charges": "+1/0", "above_valence_band_eV": null, "below_conduction_band_eV": null}]}, "structure": {"cell": {"a": 13.312, "b": 10.642, "c": 12.413, "beta": 96.08}, "sites": [["Ca", "4i", 0.2248, 0, 0.6334], ["Ta", "4g", 0, 0.2444, 0], ["Ta", "4i", 0.2867, 0, 0.3209], ["P", "4i", 0.1403, 0, 0.9088], ["P", "4i", 0.3434, 0, 0.043], ["P", "8j", 0.0597, 0.2644, 0.6027], ["P", "8j", 0.1108, 0.2399, 0.267], ["O", "4h", 0, 0.3321, 0.5], ["O", "4i", 0.1265, 0, 0.7896], ["O", "4i", 0.2595, 0, 0.9428], ["O", "4i", 0.2779, 0, 0.4601], ["O", "4i", 0.2974, 0, 0.1463], ["O", "8j", 0.0245, 0.1956, 0.3385], ["O", "8j", 0.0573, 0.2386, 0.1497], ["O", "8j", 0.0943, 0.3815, 0.9722], ["O", "8j", 0.0988, 0.1161, 0.9647], ["O", "8j", 0.1014, 0.3701, 0.6764], ["O", "8j", 0.1306, 0.1702, 0.5689], ["O", "8j", 0.1518, 0.364, 0.2991], ["O", "8j", 0.185, 0.1312, 0.2774]], "relaxed_in": "r²SCAN", "starting_structure": "a guess, made by putting other elements into another crystal's structure, and relaxing or resizing it with learned potentials"}, "ground_state": {"method": "r²SCAN", "program": "our DFT code", "energy_above_hull_meV_per_atom": 0, "magnetic_order": "none"}, "notes_on_the_results": {"notes": ["VASP then ran HSE06 on five of the defect's structures and on the perfect cell, with the atoms held. Those are the states that were stable in r²SCAN or might become so, with any other spin that lay lowest in PBEsol but that neither of the two could hold, and the hybrid hasn't tested any other charge. The valence-band top is the perfect cell's highest level, moved by r²SCAN's step from its k-point to the true top, and the gap of 4.8 eV is HSE06's by our DFT code. These values leave out spin–orbit coupling, which narrows the ground state's gap by 0.04 eV.", "As the Fermi level rises through the gap, the defect's charge goes from +5 to +4, then +3, then +2, then +1, then 0. (+5/+4) lies 1.02 eV above the valence-band top and 3.80 eV below the conduction-band bottom. (+4/+3) lies 2.17 eV above the valence-band top and 2.65 eV below the conduction-band bottom. (+3/+2) lies 3.30 eV above the valence-band top and 1.52 eV below the conduction-band bottom. (+2/+1) lies 4.38 eV above the valence-band top and 0.44 eV below the conduction-band bottom. (+1/0) isn't settled: at a charge of 0, its electron might trap itself in so polar a crystal, and no distortion that would trap it was calculated. It isn't known whether the defect can turn negative.", "Counting from the valence-band top, the study from r²SCAN's energies, in the same gap, has (+5/+4) at 1.20 eV; (+4/+3) at 2.19 eV; (+3/+2) at 3.28 eV; (+2/+1) at 4.35 eV; (+1/0) not settled.", "At a charge of +3, it has 5 O at 1.90 to 2.17 Å. At a charge of +2, with one unpaired electron and 92% of the atoms' spin on one Ta, it has 5 O at 1.96 to 2.30 Å. At a charge of +4, with one unpaired electron and 93% of the atoms' spin on one Ta, it has 5 O at 1.90 to 2.27 Å, and 6 O atoms have moved 0.6 to 0.7 Å off their sites. At a charge of +1, it has 4 O at 1.93 to 2.26 Å. At a charge of +5, it has 5 O at 1.82 to 2.21 Å, and 6 O atoms have moved 0.6 to 0.7 Å off their sites.", "At a charge of +5 at least one starting structure didn't settle, or rearranged the whole cell, and is left out. Where Ta has a partly filled d or f shell, its levels are less sure, since its structures and spins come from semilocal functionals, and a hybrid too can misplace such a shell. At a charge of +5 the correction for the cell's size is 5.5 eV. It takes the charge as a point, and hasn't been tested here at so high a charge, so what rests on that state is less sure than usual.", "In the study in r²SCAN, the last hole at a charge of +5 is bound hardly more deeply, if at all, than one that traps itself in the perfect crystal, which gains 1.19 eV with its self-interaction avoided. So it may belong or pass to the host, and that charge may not be stable. In such a compound of Ta, HSE06's gap may be too wide as well as too narrow, and the levels' depths err with it."], "on_the_method": {"known_error": "This sort of defect wasn't checked systematically, but donors' levels deeper than 0.1 eV were 0.3 eV from measured ones on average, and anion vacancies' 0.5 eV."}}, "run_times": {"this_property": ["Our DFT code, r²SCAN single point (60 atoms, 16 k-points): 8 s on 16 vCPUs (AMD EPYC).", "Our DFT code, HSE06 single point with band energies (60 atoms, 9 k-points, bands at 1 k-point): 4.2 min on 32 vCPUs (Intel Xeon).", "Our DFT code, r²SCAN single point with band energies (60 atoms, 30 k-points, bands at 4 k-points): 17 s on 16 vCPUs (AMD EPYC).", "Our DFT code, r²SCAN DFPT Γ-point phonons, permittivity and Born charges with their ground state (60 atoms, 16 k-points, further k-points of its own for the field's response): 7.6 min on 16 vCPUs (Intel Xeon).", "pydefect, finite-size charge corrections, 25 runs: 2 to 3 s each on 4 vCPUs, summing to 60 s.", "Its runs, timed or not, include those on the perfect crystal, and the semilocal search for the defect's structures."]}}